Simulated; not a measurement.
{"step": "OSiO* → SiO* + O*", "face": "γ-TiAl(110)", "about": "Part of a survey of atoms and small clusters of C, B, Si and P, some with N or O, which a precursor or co-reactant might leave in the thermal atomic layer deposition of TiAl on itself. The slab was cut from the crystal at rev-vdW-DF2's lattice (a = 2.808, c = 4.064 Å), and is 8.4 Å thick, with its lowest 57% of atoms held and Al outermost. Its indices are those of the usual four-atom cell, whose a is √2 times that one. In rev-vdW-DF2 it had the lowest surface energy, by only 1 to 3%, of 8 endings of 5 low-index faces that aren't polar, each in its smallest cell, at chemical potentials midway between those of the film's equilibria with its two neighbouring solids. In rev-vdW-DF2's tests of this slab with Cl, CO and an adatom, a finer k-mesh than the energies' moved an energy of adsorption by up to 0.02 eV (1.3%), a wider cell (where the site was the same) by 0.02 eV (1.4%), and more held layers by 0.09 eV (6.0%), where the percentages are of those energies' mean size. The film is taken to be this form of the crystal, though it may grow in another, or be amorphous. The clean slab has no moment in rev-vdW-DF2, but r²SCAN+rVV10 has a magnetic state that is 5 meV an atom lower, which isn't used.", "method": "Plane-wave PAW DFT in our DFT code. rev-vdW-DF2 made the structures and vibrations, from starts that learned potentials proposed, and r²SCAN+rVV10, optB88-vdW and RPBE are single points on those structures. optB88-vdW is close kin to rev-vdW-DF2, so their agreement shows little, and RPBE has no dispersion, so it binds large fragments too weakly. A star marks what is adsorbed. Each fragment is alone in its cell on a clean face, where a film that grows is crowded and rough. Energies are electronic, with no zero-point energy unless they say so. The slab is Al48Ti36, with its lowest 48 atoms held, in a cell of 1.37 nm² by 22.5 Å, with a dipole correction. Its k-mesh is 2×2 shifted for structures and 3×3 for energies, which are extrapolated from a Gaussian smearing of 0.2 eV. Each energy had a search for lower electronic states. rev-vdW-DF2's also tested for a magnet, and the other methods have spin only where it found one. Wavenumbers are with the slab held still, so by the reduced mass the stretch of a bond to one of its atoms is too low, by up to about half where that atom is much the lighter. Reactants and products are each at their lowest found, and apart, from runs that aren't among those timed here. Atoms count as bonded within 1.22 times the sum of their covalent radii plus 0.1 Å, and hollows of different stacking aren't told apart.", "search": "The learned potential PET-MAD began 18 scans and 40 guesses with the bonds half made, and refined the lowest, which it also tried at 24 other places. Another learned potential climbed from 32 copies of the lowest tops. DFT tried 3 of the lowest paths, and a lower one may exist. Moves between sites and conformers are taken to be faster than the step. One calculator jumped between all these structures, which is the likely cause of any warning on its trajectory's energy.", "known_errors": ["Against 15 barriers of small molecules on Ru, Rh, Ir and NiAl, derived from measurements (three are those of functionals that match molecular beams, one of them RPBE), the mean absolute error was 0.41 eV (46% of the mean size) in rev-vdW-DF2, 0.50 (55%) in r²SCAN+rVV10, 0.35 (39%) in optB88-vdW and 0.16 (18%) in RPBE. On average rev-vdW-DF2 put the 7 from the gas 0.56 eV (77%) too low, the 5 splittings on the surface 0.29 eV (31%) too low and the 3 recombinations 0.28 eV (22%) too high. In rev-vdW-DF2, 29 differences between them of over 0.2 eV (0.87 on average) were 58% off, and 86% had the right sign. So rev-vdW-DF2 missed our pass mark (0.2 eV and 25%, with differences under 50% off and 85% right in sign). RPBE met it. Trends between faces are barely tested. No measured case had a halogen, a precursor or a large ligand, or was on Mo or a silicide.", "No measured case had B, Si, P, a bare cluster or a C–C scission, and the error in an energy of formation grows with each atom.", "A random 162 steps were searched again on PET-MAD alone, about three times as hard and from another seed. In rev-vdW-DF2 its top was over 0.1 eV lower (about 14% of a typical barrier) in 24, and that much higher in 11. Only 10 of the lower ones were converged saddles that lead to the products, and those were at most 0.5 eV lower.", "As a test of the program alone, VASP made r²SCAN+rVV10 single points on the same structures for 1099 steps of smaller fragments without spin. Its barriers differed from our DFT code's by a mean 0.004 eV (0.6% of their mean size), and by at most 0.03."], "outcome": "The top is a saddle that was converged on DFT's forces, with a negative curvature along its mode. DFT relaxations from its two sides gave the structures before and after it. Those could stop at 0.05 eV/Å, so either may be a shelf and no true minimum.", "top_above_the_reactants_eV": {"rev-vdW-DF2": 0.33, "r²SCAN+rVV10": 0.36, "optB88-vdW": 0.32, "RPBE": 0.3, "range": "0.06 eV, 18% of their mean size (0.04 eV without RPBE)"}, "reaction_energy_eV": {"rev-vdW-DF2": -0.4, "r²SCAN+rVV10": -0.37, "optB88-vdW": -0.4, "RPBE": -0.36, "range": "0.04 eV, 10% of their mean size (0.03 eV without RPBE)", "signs": "agree"}, "rates": {"about": "By transition-state theory, at kT/h over the highest in free energy of the top and the two sides, with no tunnelling, diffusion or count of equivalent paths. Where two fragments meet, a constant is per site, and is to be multiplied by both coverages. The adsorbate's atoms vibrate harmonically on a rigid slab, with imaginary modes and those under 50 cm⁻¹ raised to that, which understates the entropy of what is loosely bound.", "°C": [200, 300, 400], "forward": {"rev-vdW-DF2_zero_point_change_to_the_top_eV": -0.02, "rev-vdW-DF2_prefactor_over_the_top_at_300_°C_per_s": "5.1e+12", "log10_rate_constant_per_s": {"rev-vdW-DF2": [9.4, 10.0, 10.4], "r²SCAN+rVV10": [9.1, 9.7, 10.2], "optB88-vdW": [9.4, 10.0, 10.5], "RPBE": [9.7, 10.3, 10.7], "range": [0.6, 0.6, 0.5], "range_without_RPBE": [0.3, 0.3, 0.3]}}, "backward": {"rev-vdW-DF2_zero_point_change_to_the_top_eV": 0.0, "rev-vdW-DF2_prefactor_over_the_top_at_300_°C_per_s": "3.4e+12", "log10_rate_constant_per_s": {"rev-vdW-DF2": [4.7, 6.1, 7.0], "r²SCAN+rVV10": [4.7, 6.1, 7.1], "optB88-vdW": [4.7, 6.1, 7.1], "RPBE": [5.5, 6.7, 7.6], "range": [0.8, 0.6, 0.6], "range_without_RPBE": [0.0, 0.0, 0.1]}}}, "in_rev-vdW-DF2": {"apart": {"OSiO*": "O to 1 Al and 2 Ti; Si to 2 Al and 1 Ti; O to 2 Al", "O*": "O to 2 Al and 2 Ti", "SiO*": "O to 1 Al and 2 Ti; Si to 2 Al and 1 Ti"}, "along_the_path": {"before": {"eV_against_the_top_on_the_structures_mesh": -0.22, "parting_Si2–O3_Å": 1.83, "bonded": "O to 2 Al and 1 Ti (×2); Si to 2 Al and 2 Ti"}, "top": {"eV_against_the_top_on_the_structures_mesh": 0.0, "parting_Si2–O3_Å": 2.41, "bonded": "O to 2 Al and 1 Ti (×2); Si to 2 Al and 2 Ti"}, "after": {"eV_against_the_top_on_the_structures_mesh": -0.46, "parting_Si2–O3_Å": 3.46, "bonded": "O to 2 Al and 1 Ti (×2); Si to 2 Al and 1 Ti"}}, "at_the_top": {"bonds_to_the_slab_Å": {"O1–Al(s)": [1.88, 1.91], "O1–Ti(s)": [2.27], "Si2–Al(s)": [2.52, 2.95], "Si2–Ti(s)": [2.78, 3.12], "O3–Al(s)": [1.82, 1.85], "O3–Ti(s)": [2.12]}, "own_bonds_Å": {"O1–Si2": 1.79}, "bader_charge_e": -3.15, "bader_charges_e": {"O1": -1.77, "Si2": 0.26, "O3": -1.65}, "work_function_eV": {"clean": 4.29, "with_it": 4.26}, "d_band_centre_of_the_bonded_atoms_when_clean_eV": 1.13, "largest_move_of_a_slab_atom_Å": 0.36, "wavenumbers_cm-1": "143i 208 237 266 280 361 426 519 566", "structure_Å": "O1 0.00 0.00 0.67; Si2 1.38 -0.87 1.41; O3 -0.05 -2.62 0.58; Ti(s) 1.27 0.08 -1.21; Al(s) -1.20 -1.31 0.06; Al(s) -0.84 1.57 -0.01; Ti(s) 1.23 -2.71 -1.11; Al(s) 3.42 -1.33 0.00; Al(s) -0.84 -4.20 0.04"}}, "run_times": ["a search for a fragment's poses with the learned potential PET-MAD (87 atoms): 615 s on 16 vCPUs (Intel Xeon).", "a search for a step's saddles with the learned potential PET-MAD (87 atoms): 587 s on 16 vCPUs (Intel Xeon).", "rev-vdW-DF2 search for a saddle and its ends in our DFT code, with the learned potential PET-MAD choosing the steps (87 atoms): 1,004 s on 16 vCPUs (Intel Xeon).", "rev-vdW-DF2 relaxation of a slab in our DFT code (84 atoms): 24 s on 16 vCPUs (AMD EPYC).", "rev-vdW-DF2 single point on a slab in our DFT code, with a search for lower electronic states, 3 runs (84 to 87 atoms): 16 to 546 s each on 16 vCPUs (AMD EPYC, Intel Xeon).", "r²SCAN+rVV10 single point on a slab in our DFT code, with a search for lower electronic states, 2 runs (84 to 87 atoms): 80 to 233 s each on 16 vCPUs (AMD EPYC, Intel Xeon).", "optB88-vdW single point on a slab in our DFT code, with a search for lower electronic states, 2 runs (84 to 87 atoms): 35 to 36 s each on 16 vCPUs (AMD EPYC).", "RPBE single point on a slab in our DFT code, with a search for lower electronic states, 2 runs (84 to 87 atoms): 23 to 108 s each on 16 vCPUs (AMD EPYC, Intel Xeon).", "searches for saddles and their ends with a learned potential, and not DFT (87 atoms): 12 s on one shared H100.", "rev-vdW-DF2 force constants of an adsorbate by finite differences in our DFT code (87 atoms): 570 s on 16 vCPUs (Intel Xeon)."]}